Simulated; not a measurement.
{"formula": "SrCa7Mn6Ti2O24", "space_group": "Amm2", "property": "effective masses", "method": {"name": "r²SCAN+U without spin–orbit coupling or phonons, as the bare bands' conductivity masses, averaged over each edge's carriers at 300 K", "program": "The DFT code and BoltzTraP2 26.3.1", "known_error": "We have no test on magnets, whose masses depend strongly on the functional and the U."}, "notes": ["A carrier's mass is the harmonic mean over directions.", "The distance to the next band is the least at one k-point, among the states within 0.1 eV of the edge.", "The moments are held in their order, which a real crystal may have lost at 300 K. Another order, even of nearly the same energy, can halve or double a heavy mass.", "Values are capped at 50 mₑ. A heavier mass is only rough, and the interpolation's noise can make it far too light.", "The calculated cell is nearly 4 copies of a smaller one. That folds the bands, so the next band can be the same one, brought from another wavevector.", "These masses can depend strongly on the U, and with the same U two codes differed by a quarter in one of our tests. Real carriers in such a crystal may hop as small polarons, which are left out.", "The remaining notes are on the crystal's structure and ground state.", "In our tests on oxides, the gap in r²SCAN with a U missed measured ones by 0.5 eV on average, and was about as often too wide as too narrow.", "r²SCAN+U can choose the wrong magnetic order, or give one to a crystal that really has none."], "caution": "Some of these results are doubtful; see the notes after them.", "structure": {"cell": {"a": 7.475, "b": 10.617, "c": 10.713}, "sites": [["Sr", "2a", 0, 0, -0.003], ["Ca", "2a", 0, 0, 0.5073], ["Ca", "2b", 0.5, 0, -0.0067], ["Ca", "2b", 0.5, 0, 0.4998], ["Ca", "4d", 0, 0.2448, 0.7447], ["Ca", "4e", 0.5, 0.2475, 0.7545], ["Mn", "4c", 0.2515, 0, 0.7483], ["Mn", "8f", 0.2514, 0.249, 0.5003], ["Ti", "4c", 0.2509, 0, 0.251], ["O", "2a", 0, 0, 0.289], ["O", "2a", 0, 0, 0.7734], ["O", "2b", 0.5, 0, 0.2108], ["O", "2b", 0.5, 0, 0.7155], ["O", "4d", 0, 0.2424, 0.4617], ["O", "4e", 0.5, 0.2426, 1.0386], ["O", "8f", 0.2859, 0.1244, 0.8744], ["O", "8f", 0.2112, 0.1305, 0.1265], ["O", "8f", 0.296, 0.1269, 0.3787], ["O", "8f", 0.2149, 0.124, 0.624]], "relaxed_in": "r²SCAN+U (U = 1.7 eV on Mn and 1.4 eV on Ti)", "starting_structure": "a calculated one from the Alexandria database"}, "values": {"electron_mass_mₑ": 0.56, "electron_masses_by_direction_mₑ": {"along a": 0.33, "along c": 0.83, "along b": 0.84}, "electron_density_of_states_mass_mₑ": 0.98, "effective_density_of_conduction_states_at_300_K_per_cm3": 2.5e+19, "distance_to_the_next_conduction_band_of_its_spin_eV": 0.06, "hole_mass_mₑ": 1.8, "hole_masses_by_direction_mₑ": {"along b": 1.1, "along c": 1.3, "along a": "over 50"}, "hole_density_of_states_mass_mₑ": 3.6, "effective_density_of_valence_states_at_300_K_per_cm3": 1.7e+20, "distance_to_the_next_valence_band_of_its_spin_eV": 0.05}, "ground_state": {"method": "r²SCAN+U", "program": "dft", "energy_above_hull_meV_per_atom": 23, "magnetic_order": "antiferromagnetic"}, "notes_on_the_results": {"notes": ["Holes: 1.15 mₑ along b, 1.29 along c and 460 along a, with a harmonic mean of 1.82. Their density-of-states mass, with all bands and valleys, is 3.60 mₑ. At the edge's own wavevector, the next band of its spin lies 0.06 eV lower. Among the states within 0.1 eV of the edge, that vertical distance falls to about 0.05 eV.", "The gap of these bands, 1.17 eV, is well under HSE06's, 2.20, but HSE06 can overstate the gaps of such compounds, so either may be the nearer.", "The remaining notes are on the crystal's structure and ground state.", "The crystal's relaxation moved far from the starting structure."]}, "run_times": {"this_property": ["r²SCAN+U single point with band energies, 8 runs (40 atoms, 96 k-points, spin-polarised): from 76 s (bands at 44 k-points) to 11 min (bands at 264 k-points) on 16 vCPUs, summing to 50 min.", "BoltzTraP2, band interpolation and Boltzmann transport (40 atoms, 26 bands, 803 irreducible k-points): 38 s on 4 vCPUs (AMD EPYC).", "Together these used 13 vCPU-hours."]}}